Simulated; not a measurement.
{"formula": "Sr3Te4O11", "space_group": "P-1", "property": "second-order optical susceptibility", "method": {"name": "the symmetry of the structure as r²SCAN relaxed it, within 0.03 Å", "program": "dft", "known_error": "It is exact for that structure, but the relaxation can lose a weak distortion, and can't find one that the starting structure's symmetry forbids."}, "notes": ["The values leave out spin–orbit coupling.", "The remaining notes are on the crystal's structure and ground state.", "A measured crystal that otherwise matches it is reported with a distortion to a lower symmetry, which the calculated one lacks.", "The gap in r²SCAN is typically 20 to 30% too narrow, by our tests."], "values": {"powder_d_pm_per_V": 0.0, "largest_d_with_pump_and_harmonic_polarised_alike_pm_per_V": 0.0}, "structure": {"cell": {"a": 7.538, "b": 9.309, "c": 9.587, "alpha": 97.95, "beta": 109.67, "gamma": 101.83}, "sites": [["Sr", "2i", 0.1367, 0.4201, 0.1778], ["Sr", "2i", 0.2956, 0.5413, 0.6155], ["Sr", "2i", 0.3093, 0.0316, 0.1189], ["Te", "2i", 0.0139, 0.7521, 0.2736], ["Te", "2i", 0.0769, 0.8592, 0.7005], ["Te", "2i", 0.4596, 0.196, 0.547], ["Te", "2i", 0.4966, 0.6899, 0.0393], ["O", "2i", 0.0084, 0.9363, 0.8595], ["O", "2i", 0.0261, 0.649, 0.0989], ["O", "2i", 0.0474, 0.605, 0.3857], ["O", "2i", 0.1679, 0.2853, 0.4055], ["O", "2i", 0.1989, 0.7254, 0.7984], ["O", "2i", 0.2976, 0.3592, 0.8088], ["O", "2i", 0.3085, 0.8617, 0.3331], ["O", "2i", 0.3968, 0.3185, 0.1101], ["O", "2i", 0.4296, 0.1014, 0.8945], ["O", "2i", 0.4396, 0.597, 0.3732], ["O", "2i", 0.4795, 0.8091, 0.6243]], "relaxed_in": "r²SCAN", "starting_structure": "a measured one from the Crystallography Open Database"}, "ground_state": {"method": "r²SCAN", "program": "dft", "energy_above_hull_meV_per_atom": 0, "magnetic_order": "none"}, "notes_on_the_results": {"notes": ["It is zero, since the crystal has an inversion centre.", "The remaining notes are on the crystal's structure and ground state.", "The crystal's relaxation began in space group P1 with 36 atoms in the primitive cell, and ended within 0.03 Å of the higher symmetry of space group P-1."]}}